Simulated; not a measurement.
{"material": "amorphous Al₂SiO₅", "defect": "C in place of Si", "method": "These results are calculated by density functional theory, in the hybrid HSE06 unless a key names another functional. The film is modelled by 6 periodic cells, with no surface, which were chosen from 8 for a low energy, a wide gap and few dangling bonds. First the learned potential PET-MAD-S 1.6 quenched them from the melt at about 70 K/ps, with springs to keep hot anions from pairing. r²SCAN then aged each by keeping whichever of over 100 local disturbances lowered it, and r²SCAN+rVV10 relaxed it to zero stress. Plain r²SCAN then relaxed its atoms once more. Each site is a random Si atom of a cell. The film only relaxes about the defect, and isn't melted or annealed with it, so an impurity that was there during growth may be bonded otherwise. Our plane-wave PAW DFT code relaxed each charge at fixed volume and spin, first in r²SCAN (500 eV) from distorted starts and from the neighbouring charges' structures, and then in HSE06 (450 eV) from the best of those, at the k-point (¼, ¼, ¼), with Γ too for the band edges. Spin–orbit coupling and zero-point motion are left out. Charged cells have Kumagai and Oba's correction, and vertical levels that of Gake et al., both in our own code, with the film's dielectric constants from perturbation theory in r²SCAN, at Γ in one to three of its cells.", "known_error": "In our tests, mostly on vacancies, H and main-group guests in oxides and nitrides, a site's thermodynamic level in HSE06 moved by 0.05 eV in VASP at the same structures (root mean square), by 0.2 in a cell four times as large, and by 0.2 with 60% more starts, which moved a mean of six sites by 0.1. Most hardly moved, and a few by 1 eV or more. Those starts moved HSE06's vertical levels by 0.4 eV, and formation energies in both HSE06 and r²SCAN by 0.2, apart from two sites in Si₃N₄. Where we compared them, HSE06's gaps of such cells lay from about 1.5 eV under measured ones (SiO₂ and AlN) to about 1 over (Nb₂O₅), so whether a level near an edge is in a real film's gap isn't settled.", "check_against_measurements": "In HSE06, eleven vertical levels in amorphous oxides were 0.9 eV from measured absorption, photoemission and detrapping energies (root mean square), which misses our bar of 0.6, though an absorption also has the attraction that these leave out. The error in a change was 1.2 eV, against 2.1 for predicting none. HSE06's thermodynamic levels in two silicate glasses failed against redox potentials in melts: under 80% of pairs were in order, and changes were worse than predicting none. A melt compensates each charge and these cells don't, and the errors follow the defect's charge, by about 1 eV for each unit.", "warnings": ["Some of these results are doubtful; see the notes after them."], "definitions": "A level is the Fermi level at which two relaxed charges are equal in energy, whatever barrier lies between them. A vertical level keeps the atoms of its first charge, and has no attraction between electron and hole. Each method's edges are its own highest filled and lowest empty levels of the same cell with nothing added. They can be tail states, and they and the film's own traps can lie on the miscoordinated atoms that a fast quench leaves. U is the level at which a charge gains an electron less that at which it loses one. It is given only at sites where every carrier is on or beside the defect, and the spin on the C changes in both steps with no bond between anions made or broken, so its mean needn't be the difference of the mean levels. A carrier counts as spread if under about half of it lies in a sphere of 15 atoms' volume. So small a cell can't hold a shallow, hydrogen-like state. A state with no unpaired electron is spin-restricted. Each method has its own state of each charge, which is the lowest that it found, except that one with a spread carrier has to be 0.7 eV lower to count, and one with a carrier trapped elsewhere 0.5 eV. Charges that weren't tried can be lower, as the film itself can trap further carriers. A bond is any contact within 0.45 Å of the covalent radii's sum that no third atom bridges at over 80°. Formation energies have the Fermi level at the method's own valence edge, and exchange atoms with graphite and Si. They leave out what the glass itself gained, where undoing the defect shows a gain. If the C held all the change, its formal valence would be the charge plus 4. An atom's spin or share is that in its Voronoi cell.", "charges_tried": ["+1", "0", "−1", "−2"], "site": "4 of 6", "place_angstrom": [5.49, 1.43, 9.61], "bonds_of_the_Si_that_was_there_in_r2scan": "O at 1.60, O at 1.62, O at 1.65, O at 1.70 Å", "the_host_cells_atoms_by_number_of_bonds_in_r2scan": {"Al": {"4": 18, "5": 10}, "O": {"2": 32, "3": 38}, "Si": {"4": 14}}, "structure_before_relaxing_made_from_the_r2scan_host": {"lattice_angstrom": [[10.926, -0.213, -0.21], [-0.213, 11.129, -0.059], [-0.21, -0.06, 11.373]], "positions_angstrom": {"Al1": [10.0, 1.47, 10.23], "Al2": [3.69, 10.87, 7.32], "Al3": [9.95, 1.62, 2.02], "Al4": [9.82, 5.96, 1.42], "Al5": [5.88, 5.99, 9.34], "Al6": [1.77, 3.12, 2.97], "Al7": [2.98, 7.51, 5.76], "Al8": [1.18, 3.18, 8.48], "Al9": [6.6, 6.09, 1.2], "Al10": [0.77, 9.32, 4.86], "Al11": [3.62, 2.87, 5.67], "Al12": [2.98, 0.71, 4.6], "Al13": [1.22, 1.07, 0.78], "Al14": [10.4, 7.32, 9.22], "Al15": [5.35, 3.77, 0.96], "Al16": [4.93, 5.33, 3.99], "Al17": [-0.33, 4.64, 10.4], "Al18": [6.81, 1.08, 1.18], "Al19": [8.68, 5.69, 7.91], "Al20": [7.74, 8.17, 2.34], "Al21": [1.74, 6.27, 3.67], "Al22": [2.37, 0.58, 9.77], "Al23": [8.44, 3.48, 0.31], "Al24": [7.26, 8.4, 8.08], "Al25": [7.61, 3.24, 8.7], "Al26": [5.52, 8.25, 11.41], "Al27": [3.51, 3.66, 9.93], "Al28": [5.66, 2.2, 3.63], "O29": [5.34, 9.38, 4.23], "O30": [8.39, 2.62, 10.13], "O31": [2.82, 9.08, 6.75], "O32": [9.15, 1.38, 6.06], "O33": [2.52, 2.31, 9.28], "O34": [1.54, 7.72, 4.74], "O35": [0.38, 2.98, 6.96], "O36": [2.25, 2.08, 1.72], "O37": [2.45, 2.41, 4.42], "O38": [8.39, 6.2, 6.28], "O39": [10.24, 5.56, 8.85], "O40": [7.21, 1.9, 4.26], "O41": [5.42, 5.12, 2.27], "O42": [2.62, 6.77, 0.73], "O43": [5.22, 10.34, 6.67], "O44": [9.47, 3.7, 5.05], "O45": [3.12, 6.6, 7.2], "O46": [8.81, 3.63, 7.47], "O47": [6.91, 8.36, 6.22], "O48": [1.99, 10.75, 8.23], "O49": [2.98, 0.13, 0.08], "O50": [5.92, 7.44, 8.49], "O51": [1.88, 10.49, 4.3], "O52": [1.28, 4.69, 0.01], "O53": [6.09, 6.08, 5.01], "O54": [2.08, 4.69, 8.91], "O55": [3.59, 1.15, 6.25], "O56": [0.25, 9.55, 6.5], "O57": [8.29, 6.78, 1.36], "O58": [5.67, 6.51, 10.99], "O59": [0.54, 6.9, 2.2], "O60": [9.47, 4.91, 2.76], "O61": [1.68, 9.13, 0.89], "O62": [0.85, 8.37, 8.78], "O63": [3.99, 8.98, 11.11], "O64": [0.04, 0.26, 2.01], "O65": [6.2, 10.88, 2.12], "O66": [6.89, 9.19, 10.92], "O67": [9.0, 0.02, 10.45], "O68": [-0.01, 2.99, 3.23], "O69": [3.73, 9.89, 2.17], "O70": [4.34, 0.44, 9.05], "O71": [3.47, 6.31, 4.38], "O72": [5.65, 2.29, 1.85], "O73": [9.34, 0.54, 3.49], "O74": [4.63, 0.71, 3.82], "O75": [8.29, 2.04, 1.42], "O76": [6.45, 0.58, 10.73], "O77": [9.64, 4.75, 0.12], "O78": [10.66, 2.08, 0.48], "O79": [7.29, 4.99, 8.88], "O80": [7.94, 7.64, 3.97], "O81": [6.95, 4.37, 0.49], "O82": [-0.22, 7.35, 11.19], "O83": [8.76, 7.52, 8.55], "O84": [-0.18, 3.1, 9.56], "O85": [0.68, 0.74, 10.4], "O86": [4.88, 2.62, 10.56], "O87": [8.56, 9.61, 1.85], "O88": [3.31, 4.0, 6.83], "O89": [7.45, 10.6, 5.13], "O90": [3.81, 4.4, 0.23], "O91": [4.84, 3.52, 4.49], "O92": [6.32, 2.11, 8.43], "O93": [10.36, 9.16, 3.6], "O94": [4.47, 4.92, 8.95], "O95": [2.35, 4.79, 2.47], "O96": [0.8, 5.05, 4.48], "O97": [7.27, 10.08, 8.53], "O98": [6.11, 7.85, 1.74], "Si99": [10.36, 4.15, 3.81], "Si100": [7.41, 10.44, 10.08], "Si101": [6.18, 9.73, 5.6], "Si102": [4.96, 10.42, 3.03], "Si103": [7.39, 6.96, 5.29], "Si104": [1.37, 9.35, 7.61], "Si105": [8.31, 0.87, 4.78], "Si106": [9.75, 2.86, 6.38], "Si107": [3.23, 5.19, 7.86], "Si108": [9.76, 10.24, 2.66], "Si109": [2.5, 5.15, 0.87], "Si110": [3.16, 9.81, 0.66], "Si111": [1.21, 7.61, 0.85], "C112": [5.49, 1.43, 9.61]}}, "gap_in_hse06_ev": 5.76, "gap_in_r2scan_ev": 4.61, "levels": [{"charges": "+1/0", "above_valence_edge_in_hse06_ev": 0.74, "below_conduction_edge_in_hse06_ev": 5.02, "above_valence_edge_in_r2scan_ev": 0.09, "notes_on_hse06": ["Here a carrier lies mainly on the film's atoms beyond the defect's first neighbours at charge +1, in a trap that the film has anyway or that the defect made."]}, {"charges": "0/−1", "above_valence_edge_in_hse06_ev": 5.68, "below_conduction_edge_in_hse06_ev": 0.08, "above_valence_edge_in_r2scan_ev": 4.7}, {"charges": "−1/−2", "above_valence_edge_in_hse06_ev": 2.77, "below_conduction_edge_in_hse06_ev": 2.98, "above_valence_edge_in_r2scan_ev": 1.88}, {"charges": "0/−2", "above_valence_edge_in_hse06_ev": 4.23, "below_conduction_edge_in_hse06_ev": 1.53, "above_valence_edge_in_r2scan_ev": 3.29}], "vertical_levels": [{"from_charge": "−1", "to_charge": "0", "above_valence_edge_in_hse06_ev": 2.45, "below_conduction_edge_in_hse06_ev": 3.31}, {"from_charge": "−1", "to_charge": "−2", "above_valence_edge_in_hse06_ev": 7.2, "below_conduction_edge_in_hse06_ev": -1.44, "notes_on_hse06": ["Here it lies within the conduction band."]}, {"from_charge": "−2", "to_charge": "−1", "above_valence_edge_in_hse06_ev": 0.77, "below_conduction_edge_in_hse06_ev": 4.99}], "u_by_charge_in_hse06_ev": {"−1": -2.91}, "states_in_hse06": [{"charge": "+1", "unpaired_electrons": 1, "carriers": "some trapped elsewhere in the film", "lowest_of_the_charges_tried_at_fermi_levels": "below 0.74 eV", "formation_energy_in_r2scan_ev": 5.37, "correction_included_in_hse06_ev": 0.16, "bonds_of_the_added_C": "O at 1.26, O at 1.28, O at 1.29 Å", "atoms_with_most_spin": [{"atom": "O97", "spin": 0.61, "from_the_added_atom_angstrom": 3.5, "bonds": "Si at 1.70, Al at 1.86 Å"}, {"atom": "O67", "spin": 0.33, "from_the_added_atom_angstrom": 4.3, "bonds": "Si at 1.61, Al at 1.81 Å"}], "unpaired_electrons_tried_in_either_method": [1], "starts": {"HSE06": 3, "r²SCAN": 10}, "largest_force_ev_per_angstrom": 0.015, "relaxed_positions_of_atoms_that_moved_over_0.15_angstrom": {"Al15": [5.38, 3.91, 1.18], "Al22": [2.22, 0.56, 9.84], "O42": [2.69, 6.64, 0.58], "O45": [2.96, 6.55, 7.13], "O48": [2.22, 10.67, 8.35], "O56": [0.35, 9.64, 6.58], "O60": [9.54, 5.06, 2.81], "O65": [6.24, 10.96, 2.3], "O66": [6.96, 9.03, 10.72], "O67": [9.0, -0.11, 10.09], "O70": [4.61, 0.78, 8.75], "O76": [6.56, 0.45, 10.98], "O78": [10.5, 1.99, 0.45], "O86": [5.04, 2.64, 9.86], "O90": [3.89, 4.21, 0.19], "O92": [6.31, 2.08, 8.15], "O93": [10.26, 9.23, 3.75], "O96": [0.94, 4.93, 4.36], "Si100": [7.26, 10.5, 10.18], "Si109": [2.57, 5.03, 0.8], "Si111": [1.32, 7.53, 0.78], "C112": [5.32, 1.8, 8.91]}}, {"charge": "0", "unpaired_electrons": 0, "lowest_of_the_charges_tried_at_fermi_levels": "above 0.74 eV and below 4.23 eV", "formation_energy_in_r2scan_ev": 5.46, "bonds_of_the_added_C": "O at 1.25, O at 1.28, O at 1.30 Å", "unpaired_electrons_tried_in_either_method": [0], "starts": {"HSE06": 1, "r²SCAN": 13}, "largest_force_ev_per_angstrom": 0.023, "relaxed_positions_of_atoms_that_moved_over_0.15_angstrom": {"Al13": [1.07, 1.14, 0.87], "Al15": [5.38, 3.92, 1.17], "O41": [5.46, 5.26, 2.33], "O42": [2.69, 6.65, 0.56], "O45": [2.94, 6.55, 7.14], "O48": [2.21, 10.68, 8.35], "O49": [3.16, 0.12, 0.01], "O52": [1.34, 4.57, -0.06], "O56": [0.34, 9.66, 6.59], "O59": [0.69, 6.91, 2.16], "O60": [9.6, 5.08, 2.81], "O61": [1.82, 9.08, 0.77], "O65": [6.25, 11.0, 2.27], "O66": [7.06, 9.04, 10.74], "O67": [9.04, -0.03, 10.31], "O70": [4.61, 0.79, 8.73], "O76": [6.54, 0.42, 10.9], "O86": [5.05, 2.63, 9.86], "O88": [3.53, 3.98, 6.83], "O90": [3.89, 4.22, 0.18], "O92": [6.33, 2.08, 8.16], "O93": [10.28, 9.27, 3.77], "O96": [0.97, 4.93, 4.36], "Si109": [2.57, 5.05, 0.78], "Si110": [3.29, 9.8, 0.57], "Si111": [1.34, 7.56, 0.77], "C112": [5.34, 1.8, 8.91]}}, {"charge": "−1", "unpaired_electrons": 1, "carriers": "on or beside the defect", "formation_energy_in_r2scan_ev": 10.16, "correction_included_in_hse06_ev": 0.37, "bonds_of_the_added_C": "O at 1.32, O at 1.36, O at 1.39 Å", "atoms_with_most_spin": [{"atom": "C112", "spin": 0.52}, {"atom": "O86", "spin": 0.13, "from_the_added_atom_angstrom": 1.4, "bonds": "C at 1.39, Al at 1.75 Å"}, {"atom": "O92", "spin": 0.12, "from_the_added_atom_angstrom": 1.3, "bonds": "C at 1.32, Al at 1.75 Å"}, {"atom": "O70", "spin": 0.1, "from_the_added_atom_angstrom": 1.4, "bonds": "C at 1.36, Al at 1.81, Al at 2.21 Å"}], "other_minima": [{"uncorrected_energy_over_this_in_hse06_ev": 0.2, "unpaired_electrons": 1}], "unpaired_electrons_tried_in_either_method": [1], "starts": {"HSE06": 2, "r²SCAN": 14}, "largest_force_ev_per_angstrom": 0.04, "relaxed_positions_of_atoms_that_moved_over_0.15_angstrom": {"Al2": [3.8, 11.1, 7.37], "Al15": [5.44, 3.88, 1.18], "Al19": [8.56, 5.82, 7.99], "Al24": [7.19, 8.52, 8.5], "Al26": [5.66, 8.26, 11.29], "Al27": [3.77, 3.5, 9.93], "O33": [2.46, 2.45, 9.38], "O35": [0.36, 2.81, 7.02], "O41": [5.48, 5.25, 2.34], "O42": [2.73, 6.67, 0.66], "O45": [3.27, 6.55, 7.08], "O46": [8.73, 3.47, 7.49], "O48": [2.21, 10.72, 8.29], "O52": [1.39, 4.65, -0.11], "O54": [1.72, 4.89, 8.59], "O56": [0.31, 9.73, 6.52], "O60": [9.56, 4.99, 2.88], "O61": [1.84, 9.06, 0.84], "O65": [6.3, 10.99, 2.37], "O66": [7.07, 8.96, 10.51], "O67": [9.09, -0.01, 10.31], "O69": [3.86, 9.95, 2.1], "O70": [4.45, 0.82, 8.97], "O76": [6.59, 0.3, 11.05], "O86": [5.18, 2.53, 10.33], "O90": [3.93, 4.24, 0.26], "O92": [6.19, 2.16, 8.28], "O94": [4.25, 5.0, 9.05], "O96": [0.93, 4.95, 4.43], "O97": [7.19, 10.27, 8.49], "O98": [6.22, 7.93, 1.64], "Si111": [1.35, 7.55, 0.78], "C112": [5.12, 2.0, 9.05]}}, {"charge": "−2", "unpaired_electrons": 0, "carriers": "on or beside the defect", "lowest_of_the_charges_tried_at_fermi_levels": "above 4.23 eV", "formation_energy_in_r2scan_ev": 12.04, "correction_included_in_hse06_ev": 1.1, "bonds_of_the_added_C": "O at 1.27, O at 1.29, Al at 2.04 Å", "unpaired_electrons_tried_in_either_method": [0, 2], "starts": {"HSE06": 1, "r²SCAN": 29}, "largest_force_ev_per_angstrom": 0.03, "relaxed_positions_of_atoms_that_moved_over_0.15_angstrom": {"Al3": [9.69, 1.68, 2.01], "Al4": [9.93, 6.02, 1.28], "Al7": [2.89, 7.37, 5.84], "Al8": [1.35, 3.21, 8.49], "Al11": [3.36, 2.86, 5.72], "Al13": [0.96, 1.18, 0.91], "Al15": [5.44, 3.87, 1.14], "Al18": [6.49, 1.35, 0.87], "Al22": [2.29, 0.61, 9.89], "Al24": [7.18, 8.44, 8.44], "Al26": [5.74, 8.27, 11.26], "Al27": [4.2, 3.1, 10.01], "Al28": [5.57, 2.23, 3.86], "O29": [5.6, 9.46, 4.02], "O31": [2.75, 8.85, 6.88], "O33": [2.61, 2.31, 9.48], "O34": [1.41, 7.6, 4.86], "O40": [7.08, 1.96, 4.61], "O41": [5.43, 5.31, 2.33], "O42": [2.7, 6.66, 0.51], "O43": [5.0, 10.17, 6.4], "O44": [9.61, 3.81, 5.07], "O45": [3.3, 6.3, 7.1], "O48": [2.2, 10.69, 8.36], "O49": [3.33, 0.11, -0.07], "O51": [1.94, 10.34, 4.34], "O54": [1.79, 4.89, 8.87], "O55": [3.44, 1.12, 6.18], "O56": [0.32, 9.65, 6.64], "O59": [0.77, 6.97, 2.19], "O60": [9.69, 5.16, 2.78], "O61": [1.87, 9.09, 0.68], "O63": [4.18, 8.92, 11.03], "O64": [-0.12, 0.34, 2.12], "O65": [6.12, 11.16, 2.0], "O66": [7.12, 8.94, 10.4], "O67": [9.08, -0.03, 10.02], "O68": [-0.15, 3.01, 3.13], "O70": [4.71, 0.8, 8.52], "O72": [5.61, 2.53, 2.2], "O73": [9.15, 0.64, 3.55], "O75": [8.12, 2.16, 1.36], "O76": [6.59, 0.29, 10.83], "O78": [10.46, 2.04, 0.44], "O81": [7.05, 4.53, 0.66], "O85": [0.68, 0.68, 10.58], "O86": [5.41, 2.55, 11.18], "O88": [3.03, 3.67, 7.16], "O89": [7.48, 10.63, 5.33], "O90": [3.92, 4.27, 0.17], "O91": [4.66, 3.57, 4.67], "O92": [6.33, 2.19, 8.03], "O93": [10.28, 9.36, 3.85], "O94": [4.43, 4.78, 9.04], "O95": [2.49, 4.78, 2.37], "O96": [1.02, 4.84, 4.31], "O97": [7.11, 10.17, 8.33], "O98": [6.24, 7.95, 1.61], "Si100": [7.36, 10.54, 9.9], "Si102": [5.03, 10.52, 2.92], "Si105": [8.23, 0.92, 4.94], "Si107": [3.14, 5.05, 8.02], "Si108": [9.65, 10.35, 2.83], "Si109": [2.62, 5.04, 0.74], "Si110": [3.36, 9.8, 0.54], "Si111": [1.38, 7.58, 0.78], "C112": [5.21, 1.95, 8.65]}}], "notes_on_the_results": {"warnings": ["HSE06 often shares a hole between two O in silica, as at five of our six sites of Al there, where spin resonance finds it on one."]}}